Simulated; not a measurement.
{"formula": "TbRu2CP", "space_group": "Cmcm", "property": "relaxed structure and formation energy", "method": {"name": "r²SCAN", "program": "our DFT code", "known_error": "On compounds of trivalent lanthanides with 4f in the core in our tests, it missed measured volumes by 1.5% and five formation enthalpies by 0.1 eV per atom on average. Its competing phases and elements may have used one too. Put on one zero, their energies agreed within 0.13 meV per atom in nine of ten, but about one magnetic run in fifty ended in another state."}, "notes": ["A learned potential took the relaxation's first steps, and DFT finished it. No distortion of lower symmetry was looked for, except any that an order of spins or orbitals brings, so the crystal may be unstable against one.", "The hull is built from a list of measured and predicted phases of these elements, in the same method. Most of those were relaxed by a learned potential and then loosely by DFT, which in a few left the potential's cell as it was.", "The states at the Fermi level are averaged over about 0.1 eV.", "Our list of phases has no other structure of this formula, so none was compared.", "Tb is calculated as trivalent, with its 4f electrons held in the core, so their moment and levels are left out. Its PAW file is pslibrary's, regenerated with an added f projector that was set by agreement with VASP."], "values": {"formation_energy_eV_per_atom": -0.795, "energy_above_hull_meV_per_atom": 0, "band_gap_eV": 0.0, "states_at_fermi_level_per_eV_per_atom": 0.3, "unenhanced_sommerfeld_coefficient_mJ_per_K2_per_mol_of_atoms": 0.72, "density_g_per_cm3": 9.2, "volume_Å3_per_atom": 14.59, "magnetic_order_without_4f_moments": "none", "dimensions_of_bonding": 3, "is_polar": false, "nearest_neighbours_Å": {"Ru–C": 1.85, "Ru–P": 2.42, "Tb–C": 2.63}, "neighbours": {"Tb": "4 C at 2.63 Å, 3 P (1 at 3.02 and 2 at 3.10 Å), 10 Ru (4 at 3.15, 4 at 3.29 and 2 at 3.46 Å) and 2 Tb at 3.65 Å", "Ru": "1 C at 1.85 Å, 3 P (1 at 2.42 and 2 at 2.45 Å), 3 Ru (2 at 2.75 and 1 at 2.77 Å) and 5 Tb (2 at 3.15, 2 at 3.29 and 1 at 3.46 Å) [RuCP₃ tetrahedron, angles 101 to 114°]", "C": "2 Ru at 1.85 Å (180° apart) and 4 Tb at 2.63 Å", "P": "6 Ru (2 at 2.42 and 4 at 2.45 Å) and 3 Tb (1 at 3.02 and 2 at 3.10 Å)"}, "lowest_mixture_of_other_formulas": [{"formula": "TbP", "space_group": "Fm-3m", "share_of_atoms": 0.4, "formation_energy_eV_per_atom": -1.865, "structure_is_from": "the Materials Project"}, {"formula": "Ru", "share_of_atoms": 0.4}, {"formula": "C", "share_of_atoms": 0.2}], "energy_above_that_mixture_meV_per_atom": -49}, "structure": {"cell": {"a": 3.784, "b": 10.955, "c": 7.037}, "sites": [["Tb", "4c", 0, 0.4554, 0.25], ["Ru", "8f", 0, 0.1657, 0.0535], ["C", "4a", 0, 0, 0], ["P", "4c", 0, 0.7308, 0.25]], "relaxed_in": "r²SCAN", "before_relaxation": {"source": "a calculated one from the Materials Project", "space_group": "Cmcm", "cell": {"a": 3.804, "b": 11.028, "c": 7.079}, "sites": [["Tb", "4c", 0, 0.4552, 0.25], ["Ru", "8f", 0, 0.1657, 0.0536], ["C", "4a", 0, 0, 0], ["P", "4c", 0, 0.7307, 0.25]]}}, "notes_on_the_results": {"notes": ["The formation energy is relative to hcp Tb (with weak ferromagnetic 5d moments in r²SCAN; another order or stacking of that metal may lie slightly lower), hcp Ru, graphite and black P (measured enthalpies start from red P or else from white P, which lies higher).", "The relaxed crystal is itself among the listed phases, one from the Materials Project, and the Materials Project or the COD lists a sample in its space group.", "Formation energies here have false steps from one lanthanide to the next. The energy above the hull mostly cancels these steps. These calculations overstate the lanthanides' contraction. In our r²SCAN tests against measured cells, insulators' volumes were typically 2% too large with Pr or Nd and 1 to 2% too small with Dy to Tm, against 0.5% too large with Y, La or Lu.", "No lower state came from starting with parallel spins."]}, "run_times": {"relaxation_and_ground_state": ["Our DFT code, r²SCAN single point, 5 runs (10 atoms): from 8 s (72 k-points, spin-polarised) to 20 s (600 k-points) on 4 vCPUs (AMD EPYC), summing to 69 s.", "Our DFT code, r²SCAN relaxation (10 atoms, 300 k-points, 5 steps): 8 s on 16 vCPUs (AMD EPYC).", "Our DFT code, r²SCAN single point with band energies (10 atoms, 324 k-points, bands at 264 k-points): 11 s on 16 vCPUs (AMD EPYC).", "Together these used 9.7 vCPU-minutes."]}}